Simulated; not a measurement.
{"formula": "InSb3S6", "space_group": "Cmc2_1", "property": "spin–orbit splittings at the band edges", "method": {"name": "r²SCAN with spin–orbit coupling", "program": "dft", "known_error": "In our tests on 11 semiconductors with no atom heavier than tellurium, r²SCAN's split-off energies were typically 5% under the measured ones (in Carrier and Wei, arXiv:cond-mat/0403409), while its gaps are usually too narrow, and its spin splittings have had only one test against measurement (Sakano et al., arXiv:1205.3005)."}, "notes": ["The bands, and so the gap, were made self-consistent with spin–orbit coupling, with no atom moved.", "Coordinates of k are in the reciprocal axes of the conventional cell.", "The remaining notes are on the crystal's structure and ground state.", "The gap in r²SCAN+rVV10 is typically 20 to 30% too narrow, by our tests."], "values": {"r²SCAN_gap_without_the_coupling_eV": 1.62, "r²SCAN_gap_with_the_coupling_eV": 1.54, "valence_top_at": "near k = (0, 0.67, 0)", "conduction_bottom_at": "Γ", "valence_spin_splitting_meV": 23, "conduction_spin_splitting_meV": 0, "conduction_spin_splitting_coefficient_α_eV_Å": 0.18}, "structure": {"cell": {"a": 11.23, "b": 13.914, "c": 6.685}, "sites": [["In", "4a", 0, 0.2191, 0], ["Sb", "4a", 0, 0.3862, 0.4744], ["Sb", "8b", 0.1842, 0.1175, 0.3805], ["S", "4a", 0, 0.0547, 0.1574], ["S", "4a", 0, 0.2243, 0.6381], ["S", "8b", 0.1585, 0.4633, 0.6874], ["S", "8b", 0.1765, 0.2737, 0.1922]], "relaxed_in": "r²SCAN+rVV10", "starting_structure": "a calculated one from the Alexandria database"}, "ground_state": {"method": "r²SCAN+rVV10", "program": "dft", "energy_above_hull_meV_per_atom": 107, "magnetic_order": "none"}, "notes_on_the_results": {"notes": ["Without the coupling, neither edge is a threefold level that lies clear of the other bands, so no split-off energy is given.", "Spins at the valence edge: the band's two branches lie 23 meV apart. The edge lies 0.151 Å⁻¹ from the zone-boundary point k = (0, 1, 0), where time reversal makes them meet, and 22 meV higher than the band there. The mean of the two branches is higher at the edge too, and without the coupling the edge already lies 0.15 Å⁻¹ from that point. So it has been moved by something besides the splitting, and no linear coefficient describes it. Close to that point the band's branches part by 2αk, with α of 0.15 eV Å along [0 1 0], 0.07 along [1 0 0], and next to nothing at right angles to both, which doesn't count as the edge's.", "Spins at the conduction edge: the band's two branches lie within 1 meV of each other. Near Γ they part by 2αk, with a linear coefficient α of 0.18 eV Å along [1 0 0] and next to nothing across it. The spins keep mostly to one axis, along [0 1 0]. Their component along it makes up 95% of their squared length, with each direction of k weighted by its splitting squared. Rashba's pattern makes up 28% of the spins' squared length, with the same weights."]}, "run_times": {"this_property": ["r²SCAN single point, 2 runs (20 atoms): 20 s (16 k-points) and 23 s (90 k-points) on 4 vCPUs.", "r²SCAN single point with band energies, 3 runs (20 atoms, 16 k-points): from 24 s (bands at 11 k-points) to 61 s (bands at 47 k-points) on 4 vCPUs (Intel Xeon), summing to 1.9 min.", "r²SCAN+SOC single point with band energies (20 atoms, 16 k-points, with a search for the band edges over many further k-points): 2.1 min on 16 vCPUs (AMD EPYC).", "Together these used 45 vCPU-minutes."]}}